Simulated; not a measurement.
{"material": "monolayer WS₂ on Cu(110)", "family": "contacts to monolayer semiconductors", "design": {"channel": "WS2", "contact": "Cu", "face": "(110)"}, "system": "monolayer WS₂ on Cu(110)", "channel": "WS₂", "contact": "Cu", "contact_structure": "fcc", "contact_face": "(110)", "method": "One unstrained sheet on a slab of the contact, relaxed in r²SCAN+rVV10 by our DFT code, with 0.1 eV of Gaussian smearing, from a structure that the learned potential PET-MAD had chosen and relaxed. The Fermi level and the electrostatic potential are from r²SCAN+rVV10 single points in our DFT code. The work of separation is from r²SCAN+rVV10 single points on the whole and its two parts, in our DFT code. The free sheet's HSE06 band edges, from our DFT code, with corrections for spin–orbit coupling and the k-mesh from r²SCAN+rVV10 in VASP 6.6.1 (our patched build), are placed by the electrostatic potential at the sheet's innermost atoms. The values are the cells' weighted mean. The sheet can shift the work function even of this contact's underside, so that is taken from a single point on each bare slab, with the contact's atoms left in place, in r²SCAN+rVV10 in our DFT code. The change in the vacuum level is counted from that bare underside too, so it includes any change that the sheet makes by moving the contact's top atoms.", "check_against_measurements": {"summary": "Against published spectra of 18 monolayers on clean conductors (such as those of Bruix et al.), hole barriers were 0.20 eV off (root mean square, and 0.64 at worst), and the change from one channel to another 0.13 eV off, while three monolayer transistors' electron barriers (Xing et al. and Liu et al.) were 0.16 to 0.63 eV under the calculated ones. The change from one contact to another is much less sure: in those spectra it was 0.23 eV off, no better than predicting no change (0.20), and in devices, mostly of thicker flakes that were calculated as one sheet, it was 0.34 eV off against 0.42, a gain that rests on one laboratory's series, with only 5 of 14 large calculated changes measured at half their size or more. One more measured contact gave no result, as its relaxation didn't settle. A later comparison, with one spectrum each of MoSSe, WSSe, PtTe₂, phosphorene, arsenene and PbI₂ (such as that of Sakano et al.), was worse: their hole barriers were 0.38 eV off (0.73 for phosphorene), and a change of channel 0.41 eV, against 0.73 for predicting none. Beyond those, only the dichalcogenides of Mo and W, PtSe₂, InSe and GaSe were compared. The other properties, the metallic compounds and most of the other contacts weren't.", "properties": {"electron barrier": {"bar": "missed, with an error of 0.23 eV in a change of contact in spectra, against 0.20 for predicting no change, though it met the bar in devices and, over all the spectra, for a change of channel", "least_change_taken_as_resolved": "0.45 eV"}, "hole barrier": {"bar": "missed, with an error of 0.23 eV in a change of contact in spectra, against 0.20 for predicting no change, though it met the bar in devices and, over all the spectra, for a change of channel", "least_change_taken_as_resolved": "0.45 eV"}}, "failed": {"a barrier's change between two contacts, against spectra": "an error in a change of 0.23 eV, against a bar of 0.40 and 0.20 for predicting no change, though it beat that against devices"}}, "limits": "This is an ideal, clean and static contact to an undoped sheet, unlike a metal that is evaporated straight onto one. The free sheet's edges are moved rigidly, which leaves out the contact's screening of the gap and the mixing of their states. Barriers read from transistors can be far lower. Only pure Fe, Co and Ni have spin, and no charge density wave is looked for, though a contact's free top layer can relax into one. A thin slab's work function and the change in its vacuum level swing with its thickness, and the sheet can settle differently on each slab. Here the two slabs' changes are 0.25 eV apart (5.6% of the work function).", "caution": "Some of these results are doubtful; see the notes after them.", "definitions": "The electron barrier is the sheet's conduction edge less the Fermi level, and the hole barrier the Fermi level less its valence edge. The spacing is between the two facing planes of atoms. The work of separation parts the two without letting either relax.", "free_sheet": {"structure": "2H", "lattice_A": [3.17, 3.17], "ionisation_energy_eV": 5.89, "electron_affinity_eV": 3.823}, "values": {"electron_barrier_eV": 0.563, "hole_barrier_eV": 1.504, "work_function_of_slab_underside_eV": 4.472, "vacuum_level_change_on_adding_sheet_eV": -0.048, "rigid_work_of_separation_J_per_m2": 0.946, "spacing_between_outer_planes_A": 2.221}, "cells": [{"contact_thickness": "7 planes", "contact_strains": [0.0122, -0.0414], "area_A2": 69.6, "weight": 0.5, "values": {"electron_barrier_eV": 0.586, "hole_barrier_eV": 1.48, "work_function_of_slab_underside_eV": 4.372, "vacuum_level_change_on_adding_sheet_eV": 0.077, "rigid_work_of_separation_J_per_m2": 0.983, "spacing_between_outer_planes_A": 2.225}, "largest_force_eV_per_A": 0.028, "structure_from_learned_potential": {"cell_A": [[-1.585, 8.235, 0.0], [-7.924, -2.745, 0.0], [0.0, 0.0, 26.95]], "symbols": ["W", "S", "S", "W", "S", "S", "W", "S", "S", "W", "S", "S", "W", "S", "S", "W", "S", "S", "W", "S", "S", "W", "S", "S", "Cu", "Cu", "Cu", "Cu", "Cu", "Cu", "Cu", "Cu", "Cu", "Cu", "Cu", "Cu", "Cu", "Cu", "Cu", "Cu", "Cu", "Cu", "Cu", "Cu", "Cu", "Cu", "Cu", "Cu", "Cu", "Cu", "Cu", "Cu", "Cu", "Cu", "Cu", "Cu", "Cu", "Cu", "Cu", "Cu", "Cu", "Cu", "Cu", "Cu", "Cu", "Cu", "Cu", "Cu", "Cu", "Cu", "Cu", "Cu", "Cu", "Cu", "Cu", "Cu", "Cu", "Cu", "Cu", "Cu"], "positions_A": [[-12.625, 3.666, 18.352], [-12.636, 5.491, 19.91], [-12.654, 5.515, 16.763], [-14.228, 6.409, 18.361], [-14.213, 8.23, 19.941], [-14.212, 8.244, 16.808], [-9.445, 3.656, 18.378], [-9.464, 5.497, 19.92], [-9.466, 5.486, 16.806], [-11.058, 6.418, 18.359], [-11.053, 8.232, 19.942], [-11.055, 8.252, 16.799], [-12.63, 9.158, 18.384], [-12.633, 10.998, 19.929], [-12.601, 10.985, 16.79], [-6.282, 3.659, 18.386], [-6.28, 5.502, 19.922], [-6.284, 5.483, 16.771], [-7.873, 6.401, 18.362], [-7.878, 8.228, 19.927], [-7.912, 8.229, 16.79], [-9.472, 9.154, 18.384], [-9.455, 10.984, 19.95], [-9.428, 10.965, 16.806], [-3.968, -1.365, 14.573], [-7.298, -0.313, 14.598], [0.002, -0.004, 14.565], [-3.336, 0.971, 14.568], [-6.793, 2.136, 14.604], [-2.724, 3.354, 14.606], [-6.171, 4.527, 14.574], [-2.211, 5.794, 14.593], [-4.158, 5.122, 13.328], [-5.954, -2.035, 13.31], [-8.143, 3.786, 13.321], [-1.969, -0.71, 13.313], [-5.356, 0.372, 13.33], [-1.361, 1.705, 13.323], [-4.756, 2.747, 13.359], [-0.794, 4.117, 13.326], [-2.773, 3.431, 12.067], [-6.141, 4.46, 12.067], [-6.735, 2.059, 12.067], [-2.179, 5.833, 12.067], [-5.547, 6.862, 12.067], [-1.585, 8.235, 12.067], [-3.368, 1.029, 12.067], [-7.33, -0.343, 12.067], [-1.387, 1.716, 10.761], [-4.754, 2.745, 10.761], [-5.349, 0.343, 10.761], [-0.792, 4.117, 10.761], [-4.16, 5.147, 10.761], [-8.122, 3.774, 10.761], [-3.566, 7.548, 10.761], [-7.528, 6.176, 10.761], [0.0, 0.0, 9.503], [-3.368, 1.029, 9.503], [-3.962, -1.372, 9.503], [-7.33, -0.343, 9.503], [-2.773, 3.431, 9.503], [-6.735, 2.059, 9.503], [-2.179, 5.833, 9.503], [-6.141, 4.46, 9.503], [-8.122, 3.774, 8.176], [-1.981, -0.686, 8.176], [-4.16, 5.147, 8.176], [-5.943, -2.059, 8.176], [-1.387, 1.716, 8.176], [-5.349, 0.343, 8.176], [-0.792, 4.117, 8.176], [-4.754, 2.745, 8.176], [-6.735, 2.059, 7.0], [-2.179, 5.833, 7.0], [-2.773, 3.431, 7.0], [-6.141, 4.46, 7.0], [0.0, 0.0, 7.0], [-3.962, -1.372, 7.0], [-7.33, -0.343, 7.0], [-3.368, 1.029, 7.0]]}, "structure_after_dft": {"cell_A": [[-1.585, 8.235, 0.0], [-7.924, -2.745, 0.0], [0.0, 0.0, 26.95]], "symbols": ["W", "S", "S", "W", "S", "S", "W", "S", "S", "W", "S", "S", "W", "S", "S", "W", "S", "S", "W", "S", "S", "W", "S", "S", "Cu", "Cu", "Cu", "Cu", "Cu", "Cu", "Cu", "Cu", "Cu", "Cu", "Cu", "Cu", "Cu", "Cu", "Cu", "Cu", "Cu", "Cu", "Cu", "Cu", "Cu", "Cu", "Cu", "Cu", "Cu", "Cu", "Cu", "Cu", "Cu", "Cu", "Cu", "Cu", "Cu", "Cu", "Cu", "Cu", "Cu", "Cu", "Cu", "Cu", "Cu", "Cu", "Cu", "Cu", "Cu", "Cu", "Cu", "Cu", "Cu", "Cu", "Cu", "Cu", "Cu", "Cu", "Cu", "Cu"], "positions_A": [[-12.619, 3.673, 18.351], [-12.637, 5.493, 19.92], [-12.651, 5.536, 16.759], [-14.232, 6.415, 18.372], [-14.211, 8.229, 19.964], [-14.222, 8.245, 16.819], [-9.437, 3.659, 18.387], [-9.461, 5.502, 19.934], [-9.458, 5.494, 16.809], [-11.055, 6.425, 18.371], [-11.058, 8.235, 19.957], [-11.068, 8.259, 16.804], [-12.636, 9.16, 18.394], [-12.633, 11.004, 19.938], [-12.588, 10.993, 16.795], [-6.28, 3.654, 18.402], [-6.272, 5.508, 19.932], [-6.282, 5.476, 16.774], [-7.869, 6.408, 18.371], [-7.877, 8.23, 19.944], [-7.921, 8.229, 16.789], [-9.472, 9.153, 18.399], [-9.454, 10.982, 19.968], [-9.419, 10.959, 16.814], [-3.98, -1.364, 14.523], [-7.271, -0.307, 14.588], [0.006, -0.001, 14.578], [-3.313, 0.956, 14.566], [-6.802, 2.145, 14.576], [-2.697, 3.335, 14.578], [-6.194, 4.542, 14.568], [-2.235, 5.784, 14.584], [-4.167, 5.116, 13.325], [-5.964, -2.03, 13.297], [-8.156, 3.79, 13.326], [-1.961, -0.718, 13.312], [-5.346, 0.377, 13.322], [-1.348, 1.696, 13.322], [-4.753, 2.746, 13.386], [-0.792, 4.117, 13.314], [-2.773, 3.431, 12.056], [-6.141, 4.46, 12.056], [-6.735, 2.059, 12.056], [-2.179, 5.833, 12.056], [-5.547, 6.862, 12.056], [-1.585, 8.235, 12.056], [-3.368, 1.029, 12.056], [-7.33, -0.343, 12.056], [-1.387, 1.716, 10.76], [-4.754, 2.745, 10.76], [-5.349, 0.343, 10.76], [-0.792, 4.117, 10.76], [-4.16, 5.147, 10.76], [-8.122, 3.774, 10.76], [-3.566, 7.548, 10.76], [-7.528, 6.176, 10.76], [0.0, 0.0, 9.503], [-3.368, 1.029, 9.503], [-3.962, -1.372, 9.503], [-7.33, -0.343, 9.503], [-2.773, 3.431, 9.503], [-6.735, 2.059, 9.503], [-2.179, 5.833, 9.503], [-6.141, 4.46, 9.503], [-8.122, 3.774, 8.178], [-1.981, -0.686, 8.178], [-4.16, 5.147, 8.178], [-5.943, -2.059, 8.178], [-1.387, 1.716, 8.178], [-5.349, 0.343, 8.178], [-0.792, 4.117, 8.178], [-4.754, 2.745, 8.178], [-6.735, 2.059, 7.003], [-2.179, 5.833, 7.003], [-2.773, 3.431, 7.003], [-6.141, 4.46, 7.003], [0.0, 0.0, 7.003], [-3.962, -1.372, 7.003], [-7.33, -0.343, 7.003], [-3.368, 1.029, 7.003]]}}, {"contact_thickness": "8 planes", "contact_strains": [0.0122, -0.0414], "area_A2": 69.6, "weight": 0.5, "values": {"electron_barrier_eV": 0.54, "hole_barrier_eV": 1.527, "work_function_of_slab_underside_eV": 4.572, "vacuum_level_change_on_adding_sheet_eV": -0.173, "rigid_work_of_separation_J_per_m2": 0.909, "spacing_between_outer_planes_A": 2.217}, "largest_force_eV_per_A": 0.029, "structure_from_learned_potential": {"cell_A": [[-1.585, 8.235, 0.0], [-7.924, -2.745, 0.0], [0.0, 0.0, 28.243]], "symbols": ["W", "S", "S", "W", "S", "S", "W", "S", "S", "W", "S", "S", "W", "S", "S", "W", "S", "S", "W", "S", "S", "W", "S", "S", "Cu", "Cu", "Cu", "Cu", "Cu", "Cu", "Cu", "Cu", "Cu", "Cu", "Cu", "Cu", "Cu", "Cu", "Cu", "Cu", "Cu", "Cu", "Cu", "Cu", "Cu", "Cu", "Cu", "Cu", "Cu", "Cu", "Cu", "Cu", "Cu", "Cu", "Cu", "Cu", "Cu", "Cu", "Cu", "Cu", "Cu", "Cu", "Cu", "Cu", "Cu", "Cu", "Cu", "Cu", "Cu", "Cu", "Cu", "Cu", "Cu", "Cu", "Cu", "Cu", "Cu", "Cu", "Cu", "Cu", "Cu", "Cu", "Cu", "Cu", "Cu", "Cu", "Cu", "Cu"], "positions_A": [[-10.672, 4.346, 19.676], [-10.656, 6.175, 21.243], [-10.629, 6.157, 18.099], [-12.23, 7.082, 19.67], [-12.249, 8.924, 21.212], [-12.251, 8.913, 18.098], [-7.505, 4.346, 19.652], [-7.49, 6.166, 21.234], [-7.49, 6.18, 18.101], [-9.068, 7.086, 19.679], [-9.066, 8.929, 21.214], [-9.069, 8.909, 18.064], [-10.658, 9.827, 19.654], [-10.663, 11.654, 21.218], [-10.697, 11.655, 18.082], [-4.335, 4.354, 19.651], [-4.329, 6.168, 21.233], [-4.332, 6.189, 18.091], [-5.907, 7.094, 19.676], [-5.91, 8.934, 21.221], [-5.878, 8.922, 18.082], [-7.486, 9.837, 19.644], [-7.498, 11.662, 21.202], [-7.516, 11.686, 18.054], [-3.912, -1.452, 15.898], [-7.359, -0.28, 15.864], [-0.056, 0.074, 15.895], [-3.402, 0.988, 15.884], [-6.741, 2.063, 15.863], [-2.774, 3.426, 15.855], [-6.108, 4.399, 15.859], [-2.146, 5.86, 15.888], [-4.135, 5.135, 14.612], [-5.944, -2.059, 14.647], [-8.129, 3.801, 14.618], [-1.983, -0.688, 14.616], [-5.346, 0.316, 14.616], [-1.408, 1.726, 14.611], [-4.743, 2.719, 14.6], [-0.804, 4.139, 14.599], [-2.773, 3.431, 13.354], [-6.141, 4.46, 13.354], [-6.735, 2.059, 13.354], [-2.179, 5.833, 13.354], [-5.547, 6.862, 13.354], [-1.585, 8.235, 13.354], [-3.368, 1.029, 13.354], [-7.33, -0.343, 13.354], [-1.387, 1.716, 12.052], [-4.754, 2.745, 12.052], [-5.349, 0.343, 12.052], [-0.792, 4.117, 12.052], [-4.16, 5.147, 12.052], [-8.122, 3.774, 12.052], [-3.566, 7.548, 12.052], [-7.528, 6.176, 12.052], [0.0, 0.0, 10.778], [-3.368, 1.029, 10.778], [-3.962, -1.372, 10.778], [-7.33, -0.343, 10.778], [-2.773, 3.431, 10.778], [-6.735, 2.059, 10.778], [-2.179, 5.833, 10.778], [-6.141, 4.46, 10.778], [-8.122, 3.774, 9.499], [-1.981, -0.686, 9.499], [-4.16, 5.147, 9.499], [-5.943, -2.059, 9.499], [-1.387, 1.716, 9.499], [-5.349, 0.343, 9.499], [-0.792, 4.117, 9.499], [-4.754, 2.745, 9.499], [-6.735, 2.059, 8.183], [-2.179, 5.833, 8.183], [-2.773, 3.431, 8.183], [-6.141, 4.46, 8.183], [0.0, 0.0, 8.183], [-3.962, -1.372, 8.183], [-7.33, -0.343, 8.183], [-3.368, 1.029, 8.183], [-5.349, 0.343, 7.0], [-0.792, 4.117, 7.0], [-1.387, 1.716, 7.0], [-4.754, 2.745, 7.0], [-8.122, 3.774, 7.0], [-4.16, 5.147, 7.0], [-5.943, -2.059, 7.0], [-1.981, -0.686, 7.0]]}, "structure_after_dft": {"cell_A": [[-1.585, 8.235, 0.0], [-7.924, -2.745, 0.0], [0.0, 0.0, 28.243]], "symbols": ["W", "S", "S", "W", "S", "S", "W", "S", "S", "W", "S", "S", "W", "S", "S", "W", "S", "S", "W", "S", "S", "W", "S", "S", "Cu", "Cu", "Cu", "Cu", "Cu", "Cu", "Cu", "Cu", "Cu", "Cu", "Cu", "Cu", "Cu", "Cu", "Cu", "Cu", "Cu", "Cu", "Cu", "Cu", "Cu", "Cu", "Cu", "Cu", "Cu", "Cu", "Cu", "Cu", "Cu", "Cu", "Cu", "Cu", "Cu", "Cu", "Cu", "Cu", "Cu", "Cu", "Cu", "Cu", "Cu", "Cu", "Cu", "Cu", "Cu", "Cu", "Cu", "Cu", "Cu", "Cu", "Cu", "Cu", "Cu", "Cu", "Cu", "Cu", "Cu", "Cu", "Cu", "Cu", "Cu", "Cu", "Cu", "Cu"], "positions_A": [[-10.671, 4.345, 19.668], [-10.654, 6.174, 21.238], [-10.619, 6.151, 18.084], [-12.223, 7.086, 19.66], [-12.248, 8.93, 21.205], [-12.241, 8.919, 18.082], [-7.508, 4.351, 19.641], [-7.486, 6.166, 21.232], [-7.499, 6.181, 18.089], [-9.065, 7.081, 19.673], [-9.058, 8.933, 21.203], [-9.065, 8.901, 18.045], [-10.654, 9.835, 19.645], [-10.662, 11.658, 21.214], [-10.705, 11.651, 18.06], [-4.332, 4.362, 19.641], [-4.334, 6.173, 21.226], [-4.344, 6.196, 18.073], [-5.911, 7.097, 19.663], [-5.91, 8.94, 21.208], [-5.864, 8.932, 18.067], [-7.482, 9.845, 19.623], [-7.499, 11.667, 21.19], [-7.51, 11.705, 18.028], [-3.886, -1.473, 15.862], [-7.379, -0.262, 15.848], [-0.066, 0.088, 15.858], [-3.426, 0.974, 15.863], [-6.752, 2.066, 15.801], [-2.769, 3.428, 15.854], [-6.09, 4.386, 15.844], [-2.124, 5.874, 15.865], [-4.122, 5.126, 14.614], [-5.942, -2.058, 14.681], [-8.122, 3.81, 14.611], [-1.981, -0.687, 14.604], [-5.354, 0.308, 14.614], [-1.42, 1.731, 14.62], [-4.734, 2.713, 14.601], [-0.814, 4.144, 14.587], [-2.773, 3.431, 13.339], [-6.141, 4.46, 13.339], [-6.735, 2.059, 13.339], [-2.179, 5.833, 13.339], [-5.547, 6.862, 13.339], [-1.585, 8.235, 13.339], [-3.368, 1.029, 13.339], [-7.33, -0.343, 13.339], [-1.387, 1.716, 12.056], [-4.754, 2.745, 12.056], [-5.349, 0.343, 12.056], [-0.792, 4.117, 12.056], [-4.16, 5.147, 12.056], [-8.122, 3.774, 12.056], [-3.566, 7.548, 12.056], [-7.528, 6.176, 12.056], [0.0, 0.0, 10.786], [-3.368, 1.029, 10.786], [-3.962, -1.372, 10.786], [-7.33, -0.343, 10.786], [-2.773, 3.431, 10.786], [-6.735, 2.059, 10.786], [-2.179, 5.833, 10.786], [-6.141, 4.46, 10.786], [-8.122, 3.774, 9.517], [-1.981, -0.686, 9.517], [-4.16, 5.147, 9.517], [-5.943, -2.059, 9.517], [-1.387, 1.716, 9.517], [-5.349, 0.343, 9.517], [-0.792, 4.117, 9.517], [-4.754, 2.745, 9.517], [-6.735, 2.059, 8.2], [-2.179, 5.833, 8.2], [-2.773, 3.431, 8.2], [-6.141, 4.46, 8.2], [0.0, 0.0, 8.2], [-3.962, -1.372, 8.2], [-7.33, -0.343, 8.2], [-3.368, 1.029, 8.2], [-5.349, 0.343, 7.027], [-0.792, 4.117, 7.027], [-1.387, 1.716, 7.027], [-4.754, 2.745, 7.027], [-8.122, 3.774, 7.027], [-4.16, 5.147, 7.027], [-5.943, -2.059, 7.027], [-1.981, -0.686, 7.027]]}}], "notes_on_the_results": {"notes": ["some of the sheet's atoms lie about a bond's length from the contact's, so mixed states may lie in its gap"]}, "run_times": ["starting structure from the learned potential PET-MAD, 2 runs (80 to 88 atoms): 41 to 66 s each on 16 vCPUs (Intel Xeon).", "r²SCAN+rVV10 relaxation in our DFT code, 2 runs (80 to 88 atoms): 325 to 394 s each on 16 vCPUs (AMD EPYC).", "r²SCAN+rVV10 single point in our DFT code, 2 runs (80 to 88 atoms): 174 to 267 s each on 60 vCPUs (AMD EPYC).", "r²SCAN+rVV10 single points on the whole and its two parts in our DFT code, 2 runs (80 to 88 atoms): 251 to 253 s each on 16 vCPUs (AMD EPYC).", "single point in r²SCAN+rVV10, in our DFT code, 2 runs (56 to 64 atoms): 64 to 156 s each on 16 vCPUs (AMD EPYC)."]}